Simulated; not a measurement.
{"formula": "CaSiF6", "space_group": "Fm-3m", "property": "lattice thermal conductivity", "of": {"temperature_K": 300}, "method": {"name": "harmonic phonons by finite displacements in r²SCAN", "program": "Our DFT code for the forces and phonopy 4.13 for the interpolation, with our own scripts for the force constants and sums", "known_error": "In our tests of r²SCAN, 11 of 136 crystals with a measured structure had an imaginary mode, and in 7 crystals whose lowest mode was at 20i to 73i cm⁻¹, VASP's lay within 9 cm⁻¹ of it."}, "notes": ["The remaining notes are on the crystal's structure and ground state.", "The gap of a halide in r²SCAN is typically 25 to 35% too narrow, by our tests."], "caution": "Some of these results are doubtful; see the notes after them.", "structure": {"cell": {"a": 7.866}, "sites": [["Ca", "4a", 0, 0, 0], ["Si", "4b", 0.5, 0.5, 0.5], ["F", "24e", 0.2851, 0, 0]], "relaxed_in": "r²SCAN", "starting_structure": "a calculated one, made by putting other elements into a structure from the Materials Project or the Crystallography Open Database and relaxing it with the learned potential PET-OMat"}, "values": {"conductivity_W_per_m_K": null}, "ground_state": {"method": "r²SCAN", "program": "our DFT code", "energy_above_hull_meV_per_atom": 0, "magnetic_order": "none"}, "notes_on_the_results": {"notes": ["No conductivity was calculated, since the Boltzmann equation needs every phonon to be real.", "There are imaginary modes at 3 of the 8 wavevectors that were calculated. The lowest calculated mode is 34i cm⁻¹ at Γ. It has 100% of its kinetic energy on F. F moves furthest. So the crystal would distort at 0 K, unless zero-point motion prevents it. Heat can make such a structure stable, which harmonic phonons can't show."]}, "run_times": {"this_property": ["Our DFT code, r²SCAN single point, 32 runs: from 6 s (8 atoms, 4×4×4 k-mesh) to 37 s (32 atoms, 16 k-points) on 4 vCPUs (AMD EPYC), summing to 12 min.", "Our DFT code, r²SCAN DFPT permittivity and Born charges with their ground state (8 atoms, 4×4×4 k-mesh, further k-points of its own for the field's response): 10 s on 4 vCPUs (AMD EPYC).", "phonopy, phonon spectrum and thermal properties from given force constants (8 atoms): 2 s on 4 vCPUs (AMD EPYC).", "phonopy, phonon density of states from given force constants (8 atoms): 2 s on 4 vCPUs (AMD EPYC).", "Together these used 49 vCPU-minutes."]}}